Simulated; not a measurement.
{"formula": "RbSnH", "space_group": "P2_1/m", "property": "refractive index and optical absorption", "method": {"name": "r²SCAN+rVV10 by independent particles, moved to HSE06's gap, without excitons, local fields, phonons or spin–orbit coupling", "program": "dft", "known_error": "In our tests on 54 crystals with direct gaps over 1.2 eV, it missed the refractive index measured below the gap by 3% on average, while Abbe numbers were about a quarter too high, and absorption near the edge was often only half the measured."}, "notes": ["Local fields would lower the index and the absorption most for light polarised perpendicular to its layers. In our tests on four layered semiconductors, that index less the one within the layers was 0.2 to 0.6 too high, so a large birefringence may be half the real one, and a small one many times too small or of the wrong sign.", "The onsets share the error of HSE06's gap. In our tests on 150 semiconductors to which it gave 1 to 4 eV, HSE06 missed the measured gap by 0.3 eV on average, and was up to about 1 eV too narrow in ionic ones.", "Coordinates of k are in the reciprocal axes of the conventional cell."], "caution": "Some of these results are doubtful; see the notes after them.", "values": {"refractive_index_at_long_wavelengths": 2.74, "electronic_permittivity": 7.69, "refractive_index_at_589_nm": 3.22, "refractive_index_at_589_nm_by_polarisation": {"at 5° from a": 2.38, "nearly perpendicular to the ab plane": 3.0, "along b": 4.3}, "birefringence_at_long_wavelengths": 1.091, "birefringence_at_589_nm": 1.917, "abbe_number": null, "onset_of_direct_absorption_at_1_per_μm_eV": 1.03, "onset_above_band_gap_eV": 0.03, "onset_of_direct_absorption_at_10_per_μm_eV": 1.72, "direct_absorption_at_589_nm_per_μm": 22, "efficiency_of_an_ideal_solar_cell_0.5_μm_thick_by_direct_absorption_percent": 29.6}, "structure": {"cell": {"a": 5.574, "b": 4.652, "c": 7.41, "beta": 111.82}, "sites": [["Rb", "2e", 0.1607, 0.25, 0.29], ["Sn", "2e", 0.4175, 0.25, 0.8652], ["H", "2e", 0.1045, 0.25, 0.8854]], "relaxed_in": "r²SCAN+rVV10", "starting_structure": "a calculated one from the Alexandria database"}, "ground_state": {"method": "r²SCAN+rVV10", "program": "dft", "energy_above_hull_meV_per_atom": 0, "magnetic_order": "none"}, "notes_on_the_results": {"notes": ["Every transition is moved up by 0.21 eV, which makes the least direct gap 1.01 eV, as in HSE06. That is also its band gap, to within 0.02 eV.", "The transition across r²SCAN+rVV10's least direct gap, at a point near k = (0.17, 0, 0.38), is allowed: its Kane energy 2|p|²/m is 1.06 eV, as a mean over polarisations.", "Some polarisation reaches 1 per μm at 1.01 eV, and at 2.13 eV all of them do, a spread of 1.12 eV. The first polarisation lies nearly perpendicular to the ab plane and the last at 11° from a, 85° apart.", "Up to 8 eV, the mean ε₂, smoothed by 0.1 eV, has peaks of 9.9 at 2.4 eV, 7.4 at 3.5 eV and 6.3 at 4.9 eV.", "Light of 589 nm lies above the direct gap, so the index there is the real part of a complex one, which we haven't tested and which can change fast with the wavelength. The mean index doesn't rise from 656 nm to 486, where it is 3.21 and 2.60, so it has no Abbe number.", "The mean indices, the absorption, its onsets and the efficiency are from n and k averaged over the three principal polarisations, whose permittivities are the eigenvalues of the complex tensor. The electronic permittivity is the mean of those eigenvalues in the static limit, and so needn't be the mean index squared. At 589 nm the three polarisations have indices of 2.38, 2.99 and 4.30, and coefficients 4πk/λ of 1.0, 13 and 51 per μm. The onsets that are given for single polarisations are for linear ones, which needn't be these. Where the polarisations differ much, a real film or powder can be far from their mean, depending on its grains' size and orientation.", "Sunlight (AM1.5G) offers 48.5 mA/cm² above the band gap of 1.00 eV, of which a film 500 nm thick on a mirror, with no reflection at its front, absorbs 45.7. With only the radiative loss of a perfect absorber with that gap, a film's efficiency would be 29.6%.", "Spin–orbit coupling, which is left out, narrows the least direct gap by 0.05 eV, and may move the onsets by as much.", "The remaining notes are on the crystal's structure and ground state.", "At its size, the gap in r²SCAN+rVV10 is typically 20 to 40% too narrow, by our tests, and can be under half the real one."]}, "run_times": {"this_property": ["HSE06 single point with band energies (6 atoms, 90 k-points, bands at 7 k-points): 16 s on 16 vCPUs (AMD EPYC).", "r²SCAN+rVV10 single point with independent-particle optics (6 atoms, 200 k-points, 100-point k-mesh for the optics, 56 bands, k·p interpolation between the k-points): 29 s on 4 vCPUs (AMD EPYC).", "r²SCAN+rVV10 single point with independent-particle optics (6 atoms, 200 k-points, 1 k-point for the optics, 11 empty bands): 17 s on 4 vCPUs (AMD EPYC).", "Together these used 7.3 vCPU-minutes."]}}